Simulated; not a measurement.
{"material": "amorphous Zr₀.₈Zn₀.₂O₁.₈ on GaN", "family": "amorphous insulators on GaN and silicon carbide", "design": {"channel": "GaN", "host": "Zr", "guest": "Zn", "share": 0.2, "nitrogen": 0}, "what": "one periodic stack of amorphous Zr₀.₈Zn₀.₂O₁.₈ and GaN(0001), with two interfaces", "formula": "Ga120Zn8Zr32H18N120O81", "method": "Quenched from the melt with the learned potential PET-MAD, and partly relaxed in r²SCAN with the channel's inner planes held. The barriers use this stack's line-up, HSE06 edges for the channel, and dielectric-dependent PBE0 edges for the vibrating glass. The channel is two mirrored halves, whose backs are capped with hydrogen and face each other across a gap.", "check_against_measurements": {"summary": "Barriers for holes were compared with 18 photoemission values from three groups, mostly of simple oxides on GaN. A change of insulator within one group's values was 0.63 eV off, against 1.03 eV for predicting no change, but among the metal oxides alone it was hardly better than predicting no change. Barriers for electrons failed the same check (1.6 eV off, no better than no change), and oxynitrides, the interface's own dipole and the other properties are unchecked.", "properties": {"barrier for holes": {"bar": "missed, with an error in a change of 0.63 eV, where 0.5 was allowed and predicting no change gives 1.03", "least_change_taken_as_resolved": "0.65 eV"}}, "failed": {"barrier for electrons": "an error in a change of 1.63 eV, against a bar of 0.50 and 1.60 for predicting no change"}}, "known_limit": "Against 12 measured cases on GaN and SiC, ten of this method's conduction edges were within about 0.8 eV, as often high as low. MgO's was about 3 eV too low, and that of an oxide of Al and Ti 1.5 eV too high. So a change in the barrier for electrons between insulators was no better than predicting none.", "caveats": ["By our own rule, a cell is partly crystallised if its cations' strongest Bragg peak is over half a perfect crystal's. Glassy ones have 0.15 to 0.4 of it, and some lie between.", "The hybrid's gaps of these glasses can miss those of real films by about 2 eV either way. Silica's is 9.9 eV against a measured 8.9 (Afanas'ev and Stesmans, 2000), and MgO's barriers on GaN are 2.3 eV for holes and 0.1 for electrons, against a measured 1.2 and 2.8 (Supardan and colleagues, 2019)."], "against_photoemission": "This very pair wasn't compared. In the check's ZrO₂ on GaN, the insulator's conduction edge over the channel's valence edge is 0.32 eV below one group's measured value, and the barrier for holes is 0.75 eV above one group's measured value. This design may miss by another amount.", "quench_ps": 13.8, "partly_crystallised": false, "strongest_bragg_peak_of_the_cations": 0.362, "barriers_ev": {"electrons": 1.554, "holes": 0.712}, "r2scan_gap_at_one_k_point_ev": 2.429, "largest_force_left_ev_angstrom": 0.038, "structure_from_learned_potential": {"lattice_angstrom": [[9.567, 5.524, 0.0], [-9.567, 5.524, 0.0], [0.0, 0.0, 47.025]], "sites_fractional": [["Ga", 0.0034, 0.5073, 0.5975], ["Ga", 0.1715, 0.8387, 0.5977], ["Ga", 0.0056, 0.0069, 0.596], ["Ga", 0.1682, 0.3376, 0.5967], ["Ga", 0.3393, 0.672, 0.5968], ["Ga", 0.3354, 0.1728, 0.5952], ["Ga", 0.5009, 0.5041, 0.5938], ["Ga", 0.6729, 0.8359, 0.5987], ["Ga", 0.5062, 0.005, 0.5951], ["Ga", 0.6669, 0.3354, 0.5955], ["Ga", 0.8385, 0.6697, 0.597], ["Ga", 0.8361, 0.175, 0.5984], ["N", 0.1716, 0.672, 0.5835], ["N", 0.3369, 0.0049, 0.5834], ["N", 0.1685, 0.1725, 0.5821], ["N", 0.3323, 0.5033, 0.5827], ["N", 0.5076, 0.8374, 0.5831], ["N", 0.5023, 0.3374, 0.5817], ["N", 0.6723, 0.6707, 0.583], ["N", 0.836, 0.0064, 0.5847], ["N", 0.671, 0.1713, 0.5824], ["N", 0.8352, 0.502, 0.5833], ["N", 0.0054, 0.8389, 0.5833], ["N", 0.0023, 0.3392, 0.5839], ["Ga", 0.1673, 0.6673, 0.5419], ["Ga", 0.3332, 0.0001, 0.5416], ["Ga", 0.1667, 0.1676, 0.5411], ["Ga", 0.3324, 0.5003, 0.5412], ["Ga", 0.5014, 0.8335, 0.5416], ["Ga", 0.5004, 0.3336, 0.5407], ["Ga", 0.6682, 0.6681, 0.5415], ["Ga", 0.8332, 0.0009, 0.5423], ["Ga", 0.6677, 0.1672, 0.5412], ["Ga", 0.8338, 0.5004, 0.5416], ["Ga", 0.001, 0.834, 0.5417], ["Ga", 0.9999, 0.334, 0.542], ["N", 0.0, 0.5, 0.5278], ["N", 0.1667, 0.8333, 0.5278], ["N", 0.0, 0.0, 0.5278], ["N", 0.1667, 0.3333, 0.5278], ["N", 0.3333, 0.6667, 0.5278], ["N", 0.3333, 0.1667, 0.5278], ["N", 0.5, 0.5, 0.5278], ["N", 0.6667, 0.8333, 0.5278], ["N", 0.5, 0.0, 0.5278], ["N", 0.6667, 0.3333, 0.5278], ["N", 0.8333, 0.6667, 0.5278], ["N", 0.8333, 0.1667, 0.5278], ["Ga", 0.0, 0.5, 0.4862], ["Ga", 0.1667, 0.8333, 0.4862], ["Ga", 0.0, 0.0, 0.4862], ["Ga", 0.1667, 0.3333, 0.4862], ["Ga", 0.3333, 0.6667, 0.4862], ["Ga", 0.3333, 0.1667, 0.4862], ["Ga", 0.5, 0.5, 0.4862], ["Ga", 0.6667, 0.8333, 0.4862], ["Ga", 0.5, 0.0, 0.4862], ["Ga", 0.6667, 0.3333, 0.4862], ["Ga", 0.8333, 0.6667, 0.4862], ["Ga", 0.8333, 0.1667, 0.4862], ["N", 0.1667, 0.6667, 0.4726], ["N", 0.3333, 1.0, 0.4726], ["N", 0.1667, 0.1667, 0.4726], ["N", 0.3333, 0.5, 0.4726], ["N", 0.5, 0.8333, 0.4726], ["N", 0.5, 0.3333, 0.4726], ["N", 0.6667, 0.6667, 0.4726], ["N", 0.8333, 1.0, 0.4726], ["N", 0.6667, 0.1667, 0.4726], ["N", 0.8333, 0.5, 0.4726], ["N", 0.0, 0.8333, 0.4726], ["N", 1.0, 0.3333, 0.4726], ["Ga", 0.1667, 0.6667, 0.431], ["Ga", 0.3333, 1.0, 0.431], ["Ga", 0.1667, 0.1667, 0.431], ["Ga", 0.3333, 0.5, 0.431], ["Ga", 0.5, 0.8333, 0.431], ["Ga", 0.5, 0.3333, 0.431], ["Ga", 0.6667, 0.6667, 0.431], ["Ga", 0.8333, 1.0, 0.431], ["Ga", 0.6667, 0.1667, 0.431], ["Ga", 0.8333, 0.5, 0.431], ["Ga", 0.0, 0.8333, 0.431], ["Ga", 1.0, 0.3333, 0.431], ["N", 0.0, 0.5, 0.4174], ["N", 0.1667, 0.8333, 0.4174], ["N", 0.0, 0.0, 0.4174], ["N", 0.1667, 0.3333, 0.4174], ["N", 0.3333, 0.6667, 0.4174], ["N", 0.3333, 0.1667, 0.4174], ["N", 0.5, 0.5, 0.4174], ["N", 0.6667, 0.8333, 0.4174], ["N", 0.5, 0.0, 0.4174], ["N", 0.6667, 0.3333, 0.4174], ["N", 0.8333, 0.6667, 0.4174], ["N", 0.8333, 0.1667, 0.4174], ["Ga", 0.0, 0.5, 0.3757], ["Ga", 0.1667, 0.8333, 0.3757], ["Ga", 0.0, 0.0, 0.3757], ["Ga", 0.1667, 0.3333, 0.3757], ["Ga", 0.3333, 0.6667, 0.3757], ["Ga", 0.3333, 0.1667, 0.3757], ["Ga", 0.5, 0.5, 0.3757], ["Ga", 0.6667, 0.8333, 0.3757], ["Ga", 0.5, 0.0, 0.3757], ["Ga", 0.6667, 0.3333, 0.3757], ["Ga", 0.8333, 0.6667, 0.3757], ["Ga", 0.8333, 0.1667, 0.3757], ["N", 0.1667, 0.6667, 0.3621], ["N", 0.3333, 1.0, 0.3621], ["N", 0.1667, 0.1667, 0.3621], ["N", 0.3333, 0.5, 0.3621], ["N", 0.5, 0.8333, 0.3621], ["N", 0.5, 0.3333, 0.3621], ["N", 0.6667, 0.6667, 0.3621], ["N", 0.8333, 1.0, 0.3621], ["N", 0.6667, 0.1667, 0.3621], ["N", 0.8333, 0.5, 0.3621], ["N", 0.0, 0.8333, 0.3621], ["N", 1.0, 0.3333, 0.3621], ["H", 0.3333, 1.0, 0.3404], ["H", 0.1667, 0.1667, 0.3404], ["H", 0.3333, 0.5, 0.3404], ["H", 0.5, 0.8333, 0.3404], ["H", 0.6667, 0.6667, 0.3404], ["H", 0.6667, 0.1667, 0.3404], ["H", 0.8333, 0.5, 0.3404], ["H", 0.0, 0.8333, 0.3404], ["H", 1.0, 0.3333, 0.3404], ["Ga", 0.9956, 0.4907, 0.0019], ["Ga", 0.1622, 0.8268, 0.9974], ["Ga", 0.99, 0.9881, 0.0001], ["Ga", 0.1632, 0.3266, 0.0002], ["Ga", 0.3264, 0.6577, 0.002], ["Ga", 0.3308, 0.1612, 0.0002], ["Ga", 0.4969, 0.4938, 0.9993], ["Ga", 0.6574, 0.8263, 0.0011], ["Ga", 0.498, 0.9939, 0.0034], ["Ga", 0.6624, 0.325, 0.0003], ["Ga", 0.8276, 0.6608, 0.9974], ["Ga", 0.83, 0.1615, 0.9994], ["N", 0.1609, 0.6619, 0.0136], ["N", 0.3275, 0.993, 0.0134], ["N", 0.1606, 0.1574, 0.0127], ["N", 0.3294, 0.4923, 0.0139], ["N", 0.4925, 0.8244, 0.0151], ["N", 0.4977, 0.3279, 0.0138], ["N", 0.6625, 0.6609, 0.0131], ["N", 0.826, 0.9933, 0.0137], ["N", 0.666, 0.162, 0.0146], ["N", 0.8284, 0.4956, 0.0126], ["N", 0.9955, 0.825, 0.0125], ["N", 0.9977, 0.3246, 0.0147], ["Ga", 0.166, 0.6669, 0.0552], ["Ga", 0.3316, 0.9988, 0.055], ["Ga", 0.1658, 0.1654, 0.0548], ["Ga", 0.3331, 0.4986, 0.0553], ["Ga", 0.4995, 0.832, 0.0561], ["Ga", 0.4999, 0.3328, 0.0551], ["Ga", 0.6665, 0.6657, 0.0547], ["Ga", 0.8324, 0.9997, 0.0551], ["Ga", 0.6676, 0.1669, 0.0556], ["Ga", 0.8324, 0.5002, 0.0547], ["Ga", 0.9996, 0.8318, 0.0544], ["Ga", 0.9998, 0.3317, 0.0555], ["N", 0.0, 0.5, 0.0688], ["N", 0.1667, 0.8333, 0.0688], ["N", 0.0, 0.0, 0.0688], ["N", 0.1667, 0.3333, 0.0688], ["N", 0.3333, 0.6667, 0.0688], ["N", 0.3333, 0.1667, 0.0688], ["N", 0.5, 0.5, 0.0688], ["N", 0.6667, 0.8333, 0.0688], ["N", 0.5, 0.0, 0.0688], ["N", 0.6667, 0.3333, 0.0688], ["N", 0.8333, 0.6667, 0.0688], ["N", 0.8333, 0.1667, 0.0688], ["Ga", 0.0, 0.5, 0.1105], ["Ga", 0.1667, 0.8333, 0.1105], ["Ga", 0.0, 0.0, 0.1105], ["Ga", 0.1667, 0.3333, 0.1105], ["Ga", 0.3333, 0.6667, 0.1105], ["Ga", 0.3333, 0.1667, 0.1105], ["Ga", 0.5, 0.5, 0.1105], ["Ga", 0.6667, 0.8333, 0.1105], ["Ga", 0.5, 0.0, 0.1105], ["Ga", 0.6667, 0.3333, 0.1105], ["Ga", 0.8333, 0.6667, 0.1105], ["Ga", 0.8333, 0.1667, 0.1105], ["N", 0.1667, 0.6667, 0.1241], ["N", 0.3333, 1.0, 0.1241], ["N", 0.1667, 0.1667, 0.1241], ["N", 0.3333, 0.5, 0.1241], ["N", 0.5, 0.8333, 0.1241], ["N", 0.5, 0.3333, 0.1241], ["N", 0.6667, 0.6667, 0.1241], ["N", 0.8333, 1.0, 0.1241], ["N", 0.6667, 0.1667, 0.1241], ["N", 0.8333, 0.5, 0.1241], ["N", 0.0, 0.8333, 0.1241], ["N", 1.0, 0.3333, 0.1241], ["Ga", 0.1667, 0.6667, 0.1657], ["Ga", 0.3333, 1.0, 0.1657], ["Ga", 0.1667, 0.1667, 0.1657], ["Ga", 0.3333, 0.5, 0.1657], ["Ga", 0.5, 0.8333, 0.1657], ["Ga", 0.5, 0.3333, 0.1657], ["Ga", 0.6667, 0.6667, 0.1657], ["Ga", 0.8333, 1.0, 0.1657], ["Ga", 0.6667, 0.1667, 0.1657], ["Ga", 0.8333, 0.5, 0.1657], ["Ga", 0.0, 0.8333, 0.1657], ["Ga", 1.0, 0.3333, 0.1657], ["N", 0.0, 0.5, 0.1793], ["N", 0.1667, 0.8333, 0.1793], ["N", 0.0, 0.0, 0.1793], ["N", 0.1667, 0.3333, 0.1793], ["N", 0.3333, 0.6667, 0.1793], ["N", 0.3333, 0.1667, 0.1793], ["N", 0.5, 0.5, 0.1793], ["N", 0.6667, 0.8333, 0.1793], ["N", 0.5, 0.0, 0.1793], ["N", 0.6667, 0.3333, 0.1793], ["N", 0.8333, 0.6667, 0.1793], ["N", 0.8333, 0.1667, 0.1793], ["Ga", 0.0, 0.5, 0.2209], ["Ga", 0.1667, 0.8333, 0.2209], ["Ga", 0.0, 0.0, 0.2209], ["Ga", 0.1667, 0.3333, 0.2209], ["Ga", 0.3333, 0.6667, 0.2209], ["Ga", 0.3333, 0.1667, 0.2209], ["Ga", 0.5, 0.5, 0.2209], ["Ga", 0.6667, 0.8333, 0.2209], ["Ga", 0.5, 0.0, 0.2209], ["Ga", 0.6667, 0.3333, 0.2209], ["Ga", 0.8333, 0.6667, 0.2209], ["Ga", 0.8333, 0.1667, 0.2209], ["N", 0.1667, 0.6667, 0.2345], ["N", 0.3333, 1.0, 0.2345], ["N", 0.1667, 0.1667, 0.2345], ["N", 0.3333, 0.5, 0.2345], ["N", 0.5, 0.8333, 0.2345], ["N", 0.5, 0.3333, 0.2345], ["N", 0.6667, 0.6667, 0.2345], ["N", 0.8333, 1.0, 0.2345], ["N", 0.6667, 0.1667, 0.2345], ["N", 0.8333, 0.5, 0.2345], ["N", 0.0, 0.8333, 0.2345], ["N", 1.0, 0.3333, 0.2345], ["H", 0.3333, 1.0, 0.2562], ["H", 0.1667, 0.1667, 0.2562], ["H", 0.3333, 0.5, 0.2562], ["H", 0.5, 0.8333, 0.2562], ["H", 0.6667, 0.6667, 0.2562], ["H", 0.6667, 0.1667, 0.2562], ["H", 0.8333, 0.5, 0.2562], ["H", 0.0, 0.8333, 0.2562], ["H", 1.0, 0.3333, 0.2562], ["O", 0.691, 0.8133, 0.6378], ["O", 0.6354, 0.315, 0.6347], ["O", 0.5196, 0.829, 0.6817], ["Zr", 0.7074, 0.4975, 0.7148], ["O", 0.1578, 0.1665, 0.9115], ["O", 0.1734, 0.2632, 0.8545], ["Zr", 0.5055, 0.3605, 0.6581], ["Zr", 0.976, 0.8076, 0.8619], ["O", 0.3595, 0.5417, 0.6882], ["Zr", 0.6578, 0.168, 0.6617], ["Zr", 0.0432, 0.9647, 0.7182], ["O", 0.9484, 0.969, 0.9611], ["Zr", 0.3438, 0.3352, 0.9339], ["Zr", 0.3549, 0.6955, 0.775], ["O", 0.4737, 0.4671, 0.961], ["O", 0.2631, 0.5232, 0.8041], ["O", 0.9302, 0.2662, 0.7518], ["Zr", 0.1461, 0.7895, 0.9173], ["Zr", 0.7458, 0.8294, 0.7662], ["Zr", 0.5655, 0.9529, 0.7177], ["O", 0.0216, 0.0197, 0.6357], ["O", 0.2908, 0.4607, 0.9119], ["O", 0.9369, 0.8814, 0.7533], ["Zn", 0.0352, 0.2939, 0.8754], ["O", 0.6609, 0.1498, 0.9116], ["Zr", 0.2358, 0.1308, 0.8742], ["O", 0.0944, 0.4802, 0.8636], ["O", 0.5521, 0.1069, 0.7392], ["O", 0.146, 0.5827, 0.7525], ["O", 0.8424, 0.9898, 0.9115], ["O", 0.8311, 0.2099, 0.6376], ["Zr", 0.3178, 0.393, 0.8237], ["O", 0.7137, 0.9362, 0.7389], ["Zn", 0.7313, 0.2401, 0.76], ["O", 0.7956, 0.9681, 0.8021], ["O", 0.1445, 0.2418, 0.7971], ["O", 0.0181, 0.6774, 0.8444], ["O", 0.7425, 0.1228, 0.6947], ["O", 0.3408, 0.2419, 0.685], ["O", 0.0403, 0.1234, 0.6972], ["O", 0.5204, 0.0112, 0.6346], ["O", 0.6617, 0.2924, 0.9611], ["O", 0.3128, 0.6488, 0.9623], ["O", 0.6782, 0.1573, 0.7958], ["O", 0.537, 0.6907, 0.7784], ["Zr", 0.154, 0.5067, 0.9343], ["Zr", 0.2268, 0.5642, 0.7116], ["Zn", 0.8053, 0.5847, 0.9183], ["O", 0.2354, 0.0283, 0.7279], ["O", 0.1824, 0.9312, 0.883], ["O", 0.8064, 0.6677, 0.9583], ["Zr", 0.9905, 0.1384, 0.9372], ["O", 0.8912, 0.5659, 0.6959], ["Zn", 0.0089, 0.3665, 0.6548], ["O", 0.8756, 0.1228, 0.8609], ["O", 0.1649, 0.3164, 0.9597], ["O", 0.6601, 0.643, 0.9079], ["O", 0.2737, 0.6897, 0.9095], ["O", 0.4173, 0.2485, 0.8527], ["O", 0.6133, 0.303, 0.6887], ["O", 0.0583, 0.0031, 0.8446], ["Zr", 0.4303, 0.1627, 0.7164], ["Zr", 0.8288, 0.3376, 0.934], ["O", 0.7528, 0.3915, 0.8475], ["O", 0.6804, 0.6311, 0.7431], ["Zr", 0.7643, 0.8039, 0.9357], ["O", 0.4317, 0.2361, 0.9073], ["O", 0.4575, 0.4073, 0.7967], ["O", 0.9864, 0.3073, 0.9151], ["O", 0.9876, 0.843, 0.6841], ["Zn", 0.8688, 0.847, 0.652], ["O", 0.9662, 0.2939, 0.8183], ["Zr", 0.0756, 0.3808, 0.7808], ["O", 0.158, 0.8206, 0.9583], ["Zr", 0.9517, 0.4755, 0.8355], ["O", 0.4207, 0.5523, 0.8551], ["O", 0.3004, 0.4827, 0.748], ["O", 0.4856, 0.5023, 0.6329], ["Zr", 0.7004, 0.0226, 0.8844], ["O", 0.2002, 0.7076, 0.686], ["O", 0.8466, 0.1713, 0.96], ["Zn", 0.28, 0.5665, 0.8774], ["O", 0.1482, 0.3249, 0.6369], ["O", 0.5041, 0.9858, 0.9644], ["O", 0.0142, 0.5696, 0.9189], ["O", 0.8749, 0.6849, 0.6355], ["O", 0.0571, 0.3987, 0.6947], ["Zr", 0.5976, 0.269, 0.8712], ["O", 0.3757, 0.9421, 0.919], ["Zr", 0.5174, 0.6594, 0.6624], ["Zr", 0.6061, 0.6987, 0.8707], ["O", 0.6245, 0.8122, 0.9616], ["O", 0.503, 0.3535, 0.7346], ["O", 0.3295, 0.2023, 0.6337], ["O", 0.401, 0.7746, 0.7351], ["O", 0.3772, 0.6972, 0.6357], ["O", 0.9901, 0.4526, 0.964], ["Zr", 0.4844, 0.1301, 0.938], ["O", 0.9849, 0.5035, 0.7944], ["O", 0.3478, 0.1688, 0.9607], ["O", 0.6107, 0.5493, 0.6812], ["O", 0.7751, 0.4239, 0.7469], ["O", 0.4305, 0.8587, 0.8004], ["Zr", 0.4793, 0.4912, 0.759], ["O", 0.9473, 0.7709, 0.9055], ["O", 0.5774, 0.8258, 0.9059], ["O", 0.1923, 0.8334, 0.6373], ["O", 0.6265, 0.8748, 0.8529], ["O", 0.7728, 0.7242, 0.852], ["O", 0.0094, 0.5238, 0.637], ["Zn", 0.9593, 0.5407, 0.755], ["Zr", 0.1632, 0.1807, 0.6595], ["Zr", 0.9777, 0.1153, 0.8233], ["O", 0.5953, 0.0937, 0.8564], ["Zr", 0.361, 0.8473, 0.6596], ["O", 0.4547, 0.0251, 0.6868], ["Zr", 0.612, 0.997, 0.8174], ["Zr", 0.4483, 0.8176, 0.9373], ["O", 0.7301, 0.4003, 0.9055], ["Zr", 0.0118, 0.6743, 0.664], ["Zn", 0.9291, 0.216, 0.7123]]}, "structure_after_r2scan": {"lattice_angstrom": [[9.567, 5.524, 0.0], [-9.567, 5.524, 0.0], [0.0, 0.0, 47.025]], "sites_fractional": [["Ga", 0.0048, 0.508, 0.5976], ["Ga", 0.1732, 0.8395, 0.5978], ["Ga", 0.0072, 0.0075, 0.596], ["Ga", 0.1696, 0.338, 0.5968], ["Ga", 0.3408, 0.6729, 0.5969], ["Ga", 0.3369, 0.1738, 0.5953], ["Ga", 0.5024, 0.5049, 0.594], ["Ga", 0.6748, 0.8367, 0.5986], ["Ga", 0.5077, 0.0058, 0.5951], ["Ga", 0.6681, 0.3361, 0.5955], ["Ga", 0.8403, 0.6705, 0.597], ["Ga", 0.8374, 0.1761, 0.5983], ["N", 0.1731, 0.6728, 0.5836], ["N", 0.3385, 0.0059, 0.5834], ["N", 0.1701, 0.1734, 0.5821], ["N", 0.3338, 0.5041, 0.5828], ["N", 0.5092, 0.8382, 0.5831], ["N", 0.5038, 0.3385, 0.5817], ["N", 0.6738, 0.6712, 0.583], ["N", 0.8377, 0.0075, 0.5846], ["N", 0.6724, 0.1723, 0.5823], ["N", 0.8367, 0.5028, 0.5833], ["N", 0.0071, 0.8396, 0.5832], ["N", 0.004, 0.3402, 0.5838], ["Ga", 0.1676, 0.6674, 0.542], ["Ga", 0.3335, 0.0003, 0.5416], ["Ga", 0.1669, 0.1677, 0.5411], ["Ga", 0.3325, 0.5003, 0.5413], ["Ga", 0.5016, 0.8337, 0.5417], ["Ga", 0.5005, 0.3338, 0.5408], ["Ga", 0.6684, 0.668, 0.5416], ["Ga", 0.8333, 0.001, 0.5423], ["Ga", 0.6678, 0.1674, 0.5412], ["Ga", 0.834, 0.5005, 0.5417], ["Ga", 0.0012, 0.8341, 0.5417], ["Ga", 0.0003, 0.3342, 0.542], ["N", 0.0, 0.5, 0.5278], ["N", 0.1667, 0.8333, 0.5278], ["N", 0.0, 0.0, 0.5278], ["N", 0.1667, 0.3333, 0.5278], ["N", 0.3333, 0.6667, 0.5278], ["N", 0.3333, 0.1667, 0.5278], ["N", 0.5, 0.5, 0.5278], ["N", 0.6667, 0.8333, 0.5278], ["N", 0.5, 0.0, 0.5278], ["N", 0.6667, 0.3333, 0.5278], ["N", 0.8333, 0.6667, 0.5278], ["N", 0.8333, 0.1667, 0.5278], ["Ga", 0.0, 0.5, 0.4862], ["Ga", 0.1667, 0.8333, 0.4862], ["Ga", 0.0, 0.0, 0.4862], ["Ga", 0.1667, 0.3333, 0.4862], ["Ga", 0.3333, 0.6667, 0.4862], ["Ga", 0.3333, 0.1667, 0.4862], ["Ga", 0.5, 0.5, 0.4862], ["Ga", 0.6667, 0.8333, 0.4862], ["Ga", 0.5, 0.0, 0.4862], ["Ga", 0.6667, 0.3333, 0.4862], ["Ga", 0.8333, 0.6667, 0.4862], ["Ga", 0.8333, 0.1667, 0.4862], ["N", 0.1667, 0.6667, 0.4726], ["N", 0.3333, 1.0, 0.4726], ["N", 0.1667, 0.1667, 0.4726], ["N", 0.3333, 0.5, 0.4726], ["N", 0.5, 0.8333, 0.4726], ["N", 0.5, 0.3333, 0.4726], ["N", 0.6667, 0.6667, 0.4726], ["N", 0.8333, 1.0, 0.4726], ["N", 0.6667, 0.1667, 0.4726], ["N", 0.8333, 0.5, 0.4726], ["N", 0.0, 0.8333, 0.4726], ["N", 1.0, 0.3333, 0.4726], ["Ga", 0.1667, 0.6667, 0.431], ["Ga", 0.3333, 1.0, 0.431], ["Ga", 0.1667, 0.1667, 0.431], ["Ga", 0.3333, 0.5, 0.431], ["Ga", 0.5, 0.8333, 0.431], ["Ga", 0.5, 0.3333, 0.431], ["Ga", 0.6667, 0.6667, 0.431], ["Ga", 0.8333, 1.0, 0.431], ["Ga", 0.6667, 0.1667, 0.431], ["Ga", 0.8333, 0.5, 0.431], ["Ga", 0.0, 0.8333, 0.431], ["Ga", 1.0, 0.3333, 0.431], ["N", 0.0, 0.5, 0.4174], ["N", 0.1667, 0.8333, 0.4174], ["N", 0.0, 0.0, 0.4174], ["N", 0.1667, 0.3333, 0.4174], ["N", 0.3333, 0.6667, 0.4174], ["N", 0.3333, 0.1667, 0.4174], ["N", 0.5, 0.5, 0.4174], ["N", 0.6667, 0.8333, 0.4174], ["N", 0.5, 0.0, 0.4174], ["N", 0.6667, 0.3333, 0.4174], ["N", 0.8333, 0.6667, 0.4174], ["N", 0.8333, 0.1667, 0.4174], ["Ga", 0.0, 0.5, 0.3757], ["Ga", 0.1667, 0.8333, 0.3757], ["Ga", 0.0, 0.0, 0.3757], ["Ga", 0.1667, 0.3333, 0.3757], ["Ga", 0.3333, 0.6667, 0.3757], ["Ga", 0.3333, 0.1667, 0.3757], ["Ga", 0.5, 0.5, 0.3757], ["Ga", 0.6667, 0.8333, 0.3757], ["Ga", 0.5, 0.0, 0.3757], ["Ga", 0.6667, 0.3333, 0.3757], ["Ga", 0.8333, 0.6667, 0.3757], ["Ga", 0.8333, 0.1667, 0.3757], ["N", 0.1667, 0.6667, 0.3621], ["N", 0.3333, 1.0, 0.3621], ["N", 0.1667, 0.1667, 0.3621], ["N", 0.3333, 0.5, 0.3621], ["N", 0.5, 0.8333, 0.3621], ["N", 0.5, 0.3333, 0.3621], ["N", 0.6667, 0.6667, 0.3621], ["N", 0.8333, 1.0, 0.3621], ["N", 0.6667, 0.1667, 0.3621], ["N", 0.8333, 0.5, 0.3621], ["N", 0.0, 0.8333, 0.3621], ["N", 1.0, 0.3333, 0.3621], ["H", 0.3333, 1.0, 0.3404], ["H", 0.1667, 0.1667, 0.3404], ["H", 0.3333, 0.5, 0.3404], ["H", 0.5, 0.8333, 0.3404], ["H", 0.6667, 0.6667, 0.3404], ["H", 0.6667, 0.1667, 0.3404], ["H", 0.8333, 0.5, 0.3404], ["H", 0.0, 0.8333, 0.3404], ["H", 1.0, 0.3333, 0.3404], ["Ga", 0.9955, 0.4924, 0.0019], ["Ga", 0.1619, 0.8284, 0.9976], ["Ga", 0.9906, 0.9906, 0.0], ["Ga", 0.1631, 0.3285, 0.0002], ["Ga", 0.3265, 0.6595, 0.0018], ["Ga", 0.3306, 0.1627, 0.0], ["Ga", 0.4967, 0.4953, 0.9992], ["Ga", 0.6573, 0.8279, 0.0006], ["Ga", 0.498, 0.9958, 0.0031], ["Ga", 0.6623, 0.3266, 0.0002], ["Ga", 0.8278, 0.6627, 0.9975], ["Ga", 0.8299, 0.1632, 0.9993], ["N", 0.161, 0.6633, 0.0137], ["N", 0.3277, 0.9947, 0.0134], ["N", 0.1611, 0.1594, 0.0127], ["N", 0.3294, 0.4941, 0.0138], ["N", 0.4927, 0.8261, 0.0149], ["N", 0.4977, 0.3293, 0.0137], ["N", 0.6625, 0.6627, 0.0131], ["N", 0.8259, 0.9948, 0.0136], ["N", 0.666, 0.1634, 0.0145], ["N", 0.8283, 0.497, 0.0126], ["N", 0.9956, 0.8271, 0.0126], ["N", 0.9976, 0.3262, 0.0146], ["Ga", 0.166, 0.6671, 0.0551], ["Ga", 0.3317, 0.9991, 0.055], ["Ga", 0.1659, 0.1657, 0.0547], ["Ga", 0.333, 0.499, 0.0552], ["Ga", 0.4995, 0.8322, 0.0559], ["Ga", 0.5, 0.3331, 0.055], ["Ga", 0.6664, 0.666, 0.0546], ["Ga", 0.8324, 0.9998, 0.055], ["Ga", 0.6676, 0.167, 0.0556], ["Ga", 0.8323, 0.5003, 0.0547], ["Ga", 0.9995, 0.8321, 0.0544], ["Ga", 0.9998, 0.3319, 0.0555], ["N", 0.0, 0.5, 0.0688], ["N", 0.1667, 0.8333, 0.0688], ["N", 0.0, 0.0, 0.0688], ["N", 0.1667, 0.3333, 0.0688], ["N", 0.3333, 0.6667, 0.0688], ["N", 0.3333, 0.1667, 0.0688], ["N", 0.5, 0.5, 0.0688], ["N", 0.6667, 0.8333, 0.0688], ["N", 0.5, 0.0, 0.0688], ["N", 0.6667, 0.3333, 0.0688], ["N", 0.8333, 0.6667, 0.0688], ["N", 0.8333, 0.1667, 0.0688], ["Ga", 0.0, 0.5, 0.1105], ["Ga", 0.1667, 0.8333, 0.1105], ["Ga", 0.0, 0.0, 0.1105], ["Ga", 0.1667, 0.3333, 0.1105], ["Ga", 0.3333, 0.6667, 0.1105], ["Ga", 0.3333, 0.1667, 0.1105], ["Ga", 0.5, 0.5, 0.1105], ["Ga", 0.6667, 0.8333, 0.1105], ["Ga", 0.5, 0.0, 0.1105], ["Ga", 0.6667, 0.3333, 0.1105], ["Ga", 0.8333, 0.6667, 0.1105], ["Ga", 0.8333, 0.1667, 0.1105], ["N", 0.1667, 0.6667, 0.1241], ["N", 0.3333, 1.0, 0.1241], ["N", 0.1667, 0.1667, 0.1241], ["N", 0.3333, 0.5, 0.1241], ["N", 0.5, 0.8333, 0.1241], ["N", 0.5, 0.3333, 0.1241], ["N", 0.6667, 0.6667, 0.1241], ["N", 0.8333, 1.0, 0.1241], ["N", 0.6667, 0.1667, 0.1241], ["N", 0.8333, 0.5, 0.1241], ["N", 0.0, 0.8333, 0.1241], ["N", 1.0, 0.3333, 0.1241], ["Ga", 0.1667, 0.6667, 0.1657], ["Ga", 0.3333, 1.0, 0.1657], ["Ga", 0.1667, 0.1667, 0.1657], ["Ga", 0.3333, 0.5, 0.1657], ["Ga", 0.5, 0.8333, 0.1657], ["Ga", 0.5, 0.3333, 0.1657], ["Ga", 0.6667, 0.6667, 0.1657], ["Ga", 0.8333, 1.0, 0.1657], ["Ga", 0.6667, 0.1667, 0.1657], ["Ga", 0.8333, 0.5, 0.1657], ["Ga", 0.0, 0.8333, 0.1657], ["Ga", 1.0, 0.3333, 0.1657], ["N", 0.0, 0.5, 0.1793], ["N", 0.1667, 0.8333, 0.1793], ["N", 0.0, 0.0, 0.1793], ["N", 0.1667, 0.3333, 0.1793], ["N", 0.3333, 0.6667, 0.1793], ["N", 0.3333, 0.1667, 0.1793], ["N", 0.5, 0.5, 0.1793], ["N", 0.6667, 0.8333, 0.1793], ["N", 0.5, 0.0, 0.1793], ["N", 0.6667, 0.3333, 0.1793], ["N", 0.8333, 0.6667, 0.1793], ["N", 0.8333, 0.1667, 0.1793], ["Ga", 0.0, 0.5, 0.2209], ["Ga", 0.1667, 0.8333, 0.2209], ["Ga", 0.0, 0.0, 0.2209], ["Ga", 0.1667, 0.3333, 0.2209], ["Ga", 0.3333, 0.6667, 0.2209], ["Ga", 0.3333, 0.1667, 0.2209], ["Ga", 0.5, 0.5, 0.2209], ["Ga", 0.6667, 0.8333, 0.2209], ["Ga", 0.5, 0.0, 0.2209], ["Ga", 0.6667, 0.3333, 0.2209], ["Ga", 0.8333, 0.6667, 0.2209], ["Ga", 0.8333, 0.1667, 0.2209], ["N", 0.1667, 0.6667, 0.2345], ["N", 0.3333, 1.0, 0.2345], ["N", 0.1667, 0.1667, 0.2345], ["N", 0.3333, 0.5, 0.2345], ["N", 0.5, 0.8333, 0.2345], ["N", 0.5, 0.3333, 0.2345], ["N", 0.6667, 0.6667, 0.2345], ["N", 0.8333, 1.0, 0.2345], ["N", 0.6667, 0.1667, 0.2345], ["N", 0.8333, 0.5, 0.2345], ["N", 0.0, 0.8333, 0.2345], ["N", 1.0, 0.3333, 0.2345], ["H", 0.3333, 1.0, 0.2562], ["H", 0.1667, 0.1667, 0.2562], ["H", 0.3333, 0.5, 0.2562], ["H", 0.5, 0.8333, 0.2562], ["H", 0.6667, 0.6667, 0.2562], ["H", 0.6667, 0.1667, 0.2562], ["H", 0.8333, 0.5, 0.2562], ["H", 0.0, 0.8333, 0.2562], ["H", 1.0, 0.3333, 0.2562], ["O", 0.6956, 0.8146, 0.6375], ["O", 0.6375, 0.3171, 0.6345], ["O", 0.5281, 0.8349, 0.6811], ["Zr", 0.711, 0.5015, 0.7149], ["O", 0.1568, 0.1724, 0.9115], ["O", 0.1743, 0.2701, 0.8546], ["Zr", 0.5083, 0.3626, 0.6582], ["Zr", 0.9775, 0.8154, 0.8618], ["O", 0.3645, 0.5466, 0.6881], ["Zr", 0.6606, 0.1705, 0.6616], ["Zr", 0.0478, 0.9667, 0.7185], ["O", 0.9519, 0.9759, 0.961], ["Zr", 0.3424, 0.34, 0.9341], ["Zr", 0.3601, 0.7037, 0.7747], ["O", 0.4738, 0.4708, 0.961], ["O", 0.2697, 0.5315, 0.8036], ["O", 0.9371, 0.2738, 0.7518], ["Zr", 0.1468, 0.7964, 0.9174], ["Zr", 0.7516, 0.8346, 0.7664], ["Zr", 0.5726, 0.9569, 0.7176], ["O", 0.0257, 0.0204, 0.6354], ["O", 0.2901, 0.4662, 0.912], ["O", 0.9418, 0.8818, 0.7535], ["Zn", 0.0356, 0.3015, 0.8751], ["O", 0.6594, 0.1545, 0.9114], ["Zr", 0.2364, 0.1381, 0.8744], ["O", 0.0957, 0.4884, 0.8631], ["O", 0.5592, 0.1109, 0.739], ["O", 0.1523, 0.5903, 0.7525], ["O", 0.8411, 0.9938, 0.9115], ["O", 0.8327, 0.2124, 0.6372], ["Zr", 0.3213, 0.3985, 0.824], ["O", 0.7227, 0.9402, 0.738], ["Zn", 0.7375, 0.2457, 0.76], ["O", 0.7995, 0.9762, 0.8017], ["O", 0.1483, 0.2496, 0.7973], ["O", 0.0174, 0.6841, 0.844], ["O", 0.7479, 0.1278, 0.6944], ["O", 0.3439, 0.2422, 0.685], ["O", 0.0447, 0.1258, 0.6974], ["O", 0.523, 0.0134, 0.6344], ["O", 0.6603, 0.2955, 0.9611], ["O", 0.3125, 0.6529, 0.9621], ["O", 0.6847, 0.1677, 0.796], ["O", 0.5414, 0.6969, 0.7774], ["Zr", 0.1522, 0.5123, 0.9342], ["Zr", 0.2308, 0.5671, 0.7118], ["Zn", 0.8079, 0.59, 0.9171], ["O", 0.2402, 0.0278, 0.7275], ["O", 0.1822, 0.9378, 0.883], ["O", 0.8083, 0.6727, 0.9585], ["Zr", 0.9894, 0.1433, 0.937], ["O", 0.8958, 0.5722, 0.696], ["Zn", 0.0122, 0.3674, 0.6548], ["O", 0.8759, 0.1292, 0.8607], ["O", 0.164, 0.3199, 0.9597], ["O", 0.6625, 0.6513, 0.9079], ["O", 0.2717, 0.6942, 0.9097], ["O", 0.4176, 0.2557, 0.8523], ["O", 0.6166, 0.3061, 0.6886], ["O", 0.0595, 0.0102, 0.8444], ["Zr", 0.4351, 0.1655, 0.7167], ["Zr", 0.8274, 0.3418, 0.9342], ["O", 0.7531, 0.3977, 0.8474], ["O", 0.6845, 0.6346, 0.7428], ["Zr", 0.7694, 0.8082, 0.936], ["O", 0.4291, 0.2405, 0.907], ["O", 0.4612, 0.4147, 0.7967], ["O", 0.9857, 0.3131, 0.9149], ["O", 0.9968, 0.8496, 0.6837], ["Zn", 0.8734, 0.8478, 0.6521], ["O", 0.9707, 0.3027, 0.8183], ["Zr", 0.0808, 0.3888, 0.781], ["O", 0.157, 0.8223, 0.9585], ["Zr", 0.9525, 0.4824, 0.8352], ["O", 0.4216, 0.5593, 0.855], ["O", 0.3029, 0.4854, 0.7476], ["O", 0.4884, 0.5036, 0.6329], ["Zr", 0.7007, 0.0286, 0.8844], ["O", 0.2044, 0.7104, 0.6857], ["O", 0.8448, 0.1746, 0.96], ["Zn", 0.2807, 0.573, 0.8774], ["O", 0.1501, 0.3241, 0.6369], ["O", 0.502, 0.9896, 0.9642], ["O", 0.0119, 0.5751, 0.9189], ["O", 0.8791, 0.686, 0.6353], ["O", 0.0618, 0.4024, 0.6944], ["Zr", 0.5973, 0.2746, 0.8709], ["O", 0.3743, 0.9464, 0.9188], ["Zr", 0.5217, 0.6625, 0.6623], ["Zr", 0.6065, 0.7063, 0.8708], ["O", 0.6263, 0.8167, 0.9611], ["O", 0.5056, 0.3572, 0.7345], ["O", 0.3323, 0.2043, 0.6336], ["O", 0.4068, 0.7777, 0.7342], ["O", 0.3804, 0.6993, 0.6356], ["O", 0.9892, 0.4566, 0.9639], ["Zr", 0.4827, 0.1342, 0.9377], ["O", 0.9884, 0.511, 0.794], ["O", 0.3466, 0.1721, 0.9606], ["O", 0.6153, 0.5527, 0.6809], ["O", 0.7807, 0.4283, 0.7464], ["O", 0.4383, 0.8707, 0.7988], ["Zr", 0.4823, 0.496, 0.7589], ["O", 0.9474, 0.7787, 0.9057], ["O", 0.5734, 0.8318, 0.9049], ["O", 0.1976, 0.8359, 0.637], ["O", 0.6298, 0.8829, 0.8525], ["O", 0.7743, 0.7323, 0.8524], ["O", 0.0126, 0.525, 0.637], ["Zn", 0.9648, 0.5474, 0.7548], ["Zr", 0.1658, 0.1804, 0.6596], ["Zr", 0.98, 0.1229, 0.8235], ["O", 0.596, 0.0999, 0.8562], ["Zr", 0.3655, 0.8502, 0.6598], ["O", 0.4598, 0.0279, 0.6869], ["Zr", 0.6163, 0.006, 0.8173], ["Zr", 0.4486, 0.8218, 0.9372], ["O", 0.7282, 0.4039, 0.9057], ["Zr", 0.0169, 0.6767, 0.664], ["Zn", 0.9348, 0.22, 0.7124]]}, "definitions": "The barrier for holes is the channel's valence edge less the insulator's, and that for electrons is the insulator's conduction edge less the channel's. By our own rule, the glass's valence edge passes over one filled level for every 20 anions, which in oxides usually puts it 0.2 to 0.7 eV under the highest, and with nitrogen can put it further. Its conduction edge passes over up to as many empty levels that are spread over fewer than ten atoms.", "run_times": ["r²SCAN and HSE06 on the channel's crystal (4 atoms): 11 s on 16 vCPUs (Intel Xeon).", "melt, quench and vibrations of the glass with PET-MAD, 6 runs (98 atoms): 1,277 to 1,939 s each on 4 vCPUs (AMD EPYC).", "r²SCAN relaxation of the glass in the DFT code, 6 runs (98 atoms): 162 to 649 s each on 16 vCPUs (Intel Xeon).", "levels of the glass in the DFT code, once with HSE06 and twice with dielectric-dependent PBE0, 6 runs (98 atoms): 333 to 477 s each on 16 vCPUs (Intel Xeon).", "melt and quench of the insulator on the channel with PET-MAD, 10 runs (289 atoms): 684 to 1,888 s each on 16 vCPUs (AMD EPYC, Intel Xeon).", "r²SCAN relaxation of the stack in the DFT code, 10 runs (379 atoms): 549 to 1,108 s each on 16 vCPUs (Intel Xeon)."]}